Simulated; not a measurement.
{"formula": "Zr2BrCl3", "space_group": "P-6m2", "property": "spin–orbit splittings at the band edges", "method": {"name": "r²SCAN with spin–orbit coupling", "program": "dft", "known_error": "In our tests on 11 semiconductors with no atom heavier than tellurium, r²SCAN's split-off energies were typically 5% under the measured ones (in Carrier and Wei, arXiv:cond-mat/0403409), while its gaps are usually too narrow, and its spin splittings have had only one test against measurement (Sakano et al., arXiv:1205.3005)."}, "notes": ["The bands, and so the gap, were made self-consistent with spin–orbit coupling, with no atom moved.", "Coordinates of k are in the reciprocal axes of the conventional cell."], "caution": "The crystal's structure or ground state is in some doubt; see the notes after the results.", "structure": {"cell": {"a": 3.426, "c": 26.33}, "sites": [["Zr", "1a", 0, 0, 0], ["Zr", "1b", 0, 0, 0.5], ["Zr", "2h", "1/3", "2/3", 0.2445], ["Br", "2h", "1/3", "2/3", 0.4288], ["Cl", "2g", 0, 0, 0.1801], ["Cl", "2g", 0, 0, 0.309], ["Cl", "2h", "1/3", "2/3", 0.0645]], "relaxed_in": "r²SCAN+rVV10", "starting_structure": "a calculated one from the Alexandria database"}, "values": {"r²SCAN_gap_without_the_coupling_eV": 0.67, "r²SCAN_gap_with_the_coupling_eV": 0.64, "valence_top_at": "K", "conduction_bottom_at": "near k = (0.13, 0.13, 0)", "valence_spin_splitting_meV": 59, "conduction_spin_splitting_meV": 7}, "ground_state": {"method": "r²SCAN+rVV10", "program": "dft", "energy_above_hull_meV_per_atom": 8, "magnetic_order": "none"}, "notes_on_the_results": {"notes": ["Without the coupling, neither edge is a threefold level that lies clear of the other bands, so no split-off energy is given.", "Spins at the valence edge: the band's two branches lie 59 meV apart, with their spins along [0 0 1]. The edge is a valley away from the k-points at which time reversal makes them meet, so it has no linear coefficient.", "Spins at the conduction edge: the band's two branches lie 6.9 meV apart. The edge is a valley away from the k-points at which time reversal makes them meet, so it has no linear coefficient.", "The remaining notes are on the crystal's structure and ground state.", "The crystal's relaxation began in space group P3m1 with 12 atoms in the primitive cell, and ended within 0.03 Å of the higher symmetry of space group P-6m2.", "At its size, the gap in r²SCAN+rVV10 is typically 20 to 40% too narrow, by our tests, and can be under half the real one."]}, "run_times": {"this_property": ["r²SCAN single point, 2 runs (12 atoms): 6 s (49 k-points) and 10 s (225 k-points) on 4 vCPUs (AMD EPYC).", "r²SCAN single point with band energies (12 atoms, 144 k-points, bands at 66 k-points): 7 s on 16 vCPUs (AMD EPYC).", "r²SCAN single point with band energies (12 atoms, 144 k-points, bands at 28 k-points): 13 s on 4 vCPUs (AMD EPYC).", "r²SCAN+SOC single point with band energies (12 atoms, 64 k-points, with a search for the band edges over many further k-points): 26 s on 16 vCPUs (AMD EPYC).", "Together these used 11 vCPU-minutes."]}}